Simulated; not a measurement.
{"formula": "Gd2TeO6", "space_group": "P2_12_12_1", "property": "effective masses", "method": {"name": "r²SCAN without spin–orbit coupling or phonons, as the bare bands' conductivity masses, averaged over each edge's carriers at 300 K", "program": "The DFT code and BoltzTraP2 26.3.1", "known_error": "We have no test on magnets or on bands as narrow as its holes', whose masses depend strongly on the functional, and whose real carriers often hop as small polarons."}, "notes": ["A carrier's mass is the harmonic mean over directions.", "The distance to the next band is the least at one k-point, among the states within 0.1 eV of the edge.", "The moments are held in their order, which a real crystal may have lost at 300 K. Another order, even of nearly the same energy, can halve or double a heavy mass.", "Coordinates of k are in the reciprocal axes of the conventional cell.", "The remaining notes are on the crystal's structure and ground state.", "The gap in r²SCAN is typically 20 to 30% too narrow, by our tests.", "r²SCAN can choose the wrong magnetic order, or give one to a crystal that really has none."], "caution": "The crystal's structure or ground state is in some doubt; see the notes after the results.", "structure": {"cell": {"a": 5.333, "b": 9.181, "c": 10.048}, "sites": [["Gd", "4a", 0.0225, 0.104, 0.0388], ["Gd", "4a", 0.0363, 0.2172, 0.6358], ["Te", "4a", 0.0401, 0.4952, 0.1467], ["O", "4a", 0.0798, 0.8474, 0.4726], ["O", "4a", 0.1663, 0.9474, 0.2056], ["O", "4a", 0.1845, 0.639, 0.2601], ["O", "4a", 0.1863, 0.6392, 0.6783], ["O", "4a", 0.2273, 0.113, 0.431], ["O", "4a", 0.2448, 0.5852, 0.0071]], "relaxed_in": "r²SCAN", "starting_structure": "a measured one from the Crystallography Open Database"}, "values": {"electron_mass_mₑ": 0.67, "electron_masses_by_direction_mₑ": {"along a": 0.64, "along b": 0.69, "along c": 0.7}, "electron_density_of_states_mass_mₑ": 0.64, "effective_density_of_conduction_states_at_300_K_per_cm3": 1.3e+19, "conduction_bottom_at": "Γ", "distance_to_the_next_conduction_band_of_its_spin_eV": 0.42, "hole_mass_mₑ": 17, "hole_masses_by_direction_mₑ": {"along c": 13, "along a": 20, "along b": 20}, "hole_density_of_states_mass_mₑ": 16, "effective_density_of_valence_states_at_300_K_per_cm3": 1.7e+21, "valence_top_at": "near k = (0.35, 0, 0)", "distance_to_the_next_valence_band_of_its_spin_eV": 0.0}, "ground_state": {"method": "r²SCAN", "program": "dft", "energy_above_hull_meV_per_atom": 0, "magnetic_order": "antiferromagnetic", "kind_of_order_is_decided_in_this_method": false}, "notes_on_the_results": {"notes": ["The remaining notes are on the crystal's structure and ground state.", "The magnetic order is undecided, since the lowest states are too close to rank with confidence."]}, "run_times": {"this_property": ["r²SCAN single point with band energies, 8 runs (36 atoms, 90 k-points, spin-polarised): from 58 s (bands at 1 k-point) to 5.8 min (bands at 247 k-points) on 16 vCPUs (AMD EPYC), summing to 31 min.", "BoltzTraP2, band interpolation and Boltzmann transport (36 atoms, 24 bands, 431 irreducible k-points): 6 s on 4 vCPUs (AMD EPYC).", "Together these used 8.3 vCPU-hours."]}}